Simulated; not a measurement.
{"formula": "In2S3", "space_group": "I4_1/amd", "property": "dielectric response", "method": {"name": "r²SCAN perturbation theory, at 0 K", "program": "dft", "known_error": "In our tests against measurements, in r²SCAN, electronic permittivities of main-group and closed-shell compounds were typically 4% too high (65 crystals), and static ones under 20 were 4% off (85, mostly measured at room temperature)."}, "notes": ["In our tests on crystals that have gaps under 1.5 eV and no Pb or Bi, the electronic permittivity was up to 40% off.", "The indices and the reflectance, at normal incidence, hold well below the gap and above the vibrations, and the polarisability is by Clausius and Mossotti's relation. A single permittivity is a mean over directions, and the single index and the reflectance follow from the mean electronic permittivity. The principal indices are listed lowest first, and the birefringence is their spread.", "Tensors have x along a and y in the plane of a and b, and a Born tensor is that of the atom at its site's listed position, with a row for each direction of the field. An element's sites are numbered in the structure's order.", "The listed frequencies are harmonic, at Γ and transverse, with each degenerate set given once. Stability away from Γ wasn't calculated.", "The remaining notes are on the crystal's structure and ground state.", "The gap in r²SCAN is typically 20 to 30% too narrow, by our tests."], "caution": "Some of these results are doubtful; see the notes after them.", "structure": {"origin_choice": 2, "cell": {"a": 7.679, "c": 32.648}, "sites": [["In", "8c", 0, 0, 0], ["In", "8e", 0, 0.25, 0.2045], ["In", "16h", 0, 0.0181, 0.6679], ["S", "16h", 0, 0.0066, 0.7493], ["S", "16h", 0, 0.0119, 0.0778], ["S", "16h", 0, 0.0217, 0.4129]], "relaxed_in": "r²SCAN", "starting_structure": "a measured one from the Crystallography Open Database"}, "values": {"static_permittivity": 12.6, "electronic_permittivity": 6.35, "ionic_permittivity": 6.24, "refractive_index": 2.52, "principal_refractive_indices": [2.519, 2.519, 2.523], "birefringence": 0.004, "reflectance_below_the_gap": 0.187, "electronic_polarisability_Å3_per_formula_unit": 18.4, "static_permittivity_tensor": [[12.8, 0, 0], [0, 12.8, 0], [0, 0, 12.2]], "electronic_permittivity_tensor": [[6.35, 0, 0], [0, 6.35, 0], [0, 0, 6.37]], "born_charges_e": [{"site": "In1", "mean": 3.32, "tensor": [[3.49, 0, 0], [0, 3.84, 1.11], [0, 0.05, 2.61]]}, {"site": "In2", "mean": 3.34, "tensor": [[3.48, 0, 0], [0, 3.28, 0], [0, 0, 3.25]]}, {"site": "In3", "mean": 3.4, "tensor": [[2.71, 0, 0], [0, 3.78, 0.36], [0, 1.03, 3.72]]}, {"site": "S1", "mean": -2.35, "tensor": [[-1.97, 0, 0], [0, -2.88, 0.68], [0, 0.54, -2.21]]}, {"site": "S2", "mean": -1.87, "tensor": [[-2.16, 0, 0], [0, -1.59, -0.37], [0, -0.25, -1.87]]}, {"site": "S3", "mean": -2.5, "tensor": [[-2.04, 0, 0], [0, -2.9, 0.46], [0, 0.45, -2.57]]}], "infrared_active_frequencies_cm-1": [39, 49, 55, 79, 83, 93, 95, 125, 154, 165, 171, 189, 198, 209, 212, 216, 250, 258, 262, 290, 291, 299, 299, 309, 317, 350], "permittivity_that_each_adds": [0.03, 0.01, 0.05, 0.01, 0.0, 0.16, 0.05, 0.01, 0.13, 0.15, 0.04, 0.69, 1.2, 1.01, 1.27, 0.46, 0.09, 0.07, 0.06, 0.03, 0.03, 0.08, 0.32, 0.11, 0.13, 0.04], "other_optical_frequencies_cm-1": [45, 47, 48, 59, 66, 66, 68, 75, 76, 77, 78, 86, 91, 94, 103, 104, 116, 126, 138, 151, 162, 167, 170, 171, 172, 172, 181, 183, 183, 184, 197, 214, 216, 216, 219, 221, 222, 243, 248, 248, 251, 254, 261, 264, 264, 266, 266, 272, 274, 301, 301, 304, 305, 306, 320, 320, 353, 355, 355, 359, 364], "highest_polar_longitudinal_frequency_cm-1": 360}, "measured": ["The measured highest Raman-active phonon that isn't an LO mode is 365 cm⁻¹, by Raman spectroscopy, on a film (Ali et al., Scientific Reports, 2022).", "A measured frequency includes anharmonicity, which a harmonic one leaves out, and a mode that the measurement doesn't see can lie higher.", "Measured: electronic permittivity 6.5.", "Measured: electronic permittivity 6.5 (β, 300 K, n-type).", "Measured: highest zone-centre phonon 367 cm⁻¹ (tetragonal defect spinel, Raman scattering).", "Measured: highest zone-centre phonon 368 cm⁻¹ (beta, 300 K, Raman).", "Measured on In2S3 (γ, P-3m1): refractive index 2.84 (300 K, Sb-doped).", "Measured on In2S3 (γ, P-3m1): refractive index 3.06 (300 K, As-doped).", "Measured: static permittivity 13.5 (β, 300 K, n-type).", "Measured: static permittivity 13.5."], "ground_state": {"method": "r²SCAN", "program": "dft", "energy_above_hull_meV_per_atom": 0, "magnetic_order": "none"}, "notes_on_the_results": {"notes": ["The k-mesh may be coarse for the vibrations. It wasn't refined further, since a small error in their forces would change the static permittivity by under 4%.", "The least direct gap is only 1.48 eV in r²SCAN, whose gaps are usually too narrow, so the electronic permittivity and the figures that follow from it may be too large. In our tests r²SCAN's ε∞ was 7% above measurement in GaAs, but 29% in Cu₂O, whose band edge has d states.", "Of the 6.24 that the ions add to the mean permittivity, 1.27 comes from the vibration at 212 cm⁻¹ (kinetic energy 74% S and 26% In), 1.20 from that at 198 cm⁻¹ (87% S and 13% In) and 1.01 from that at 209 cm⁻¹ (74% S and 26% In). The lowest vibration that adds 0.1 or more is at 93 cm⁻¹ (87% In and 13% S), and adds 0.16. The polar vibrations' mean frequency, weighted by what each adds and taken over inverse squares, is 196 cm⁻¹. That leaves out those under 93 cm⁻¹, which together add only 0.09.", "The lowest optical vibration's kinetic energy is 77% In and 23% S, and the highest one's 90% S.", "The structure's symmetry forbids piezoelectricity."]}, "run_times": {"this_property": ["r²SCAN DFPT Γ-point phonons, permittivity and Born charges with their ground state (40 atoms, 25 k-points, 128-point k-mesh for the field's response in a reduced basis): 29 min on 32 vCPUs (AMD EPYC)."]}}